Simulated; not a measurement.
{"series": "on α-cristobalite SiO₂(101) with 4.9 single silanols per nm²: first MCl₃ binds at O–H and loses Cl as HCl; and in this step NH₃ replaces the grafted group's Cl with NH₂, releasing HCl", "what_changes": "the central atom M", "about": "These values are gathered from the members' own records, and the series may have further members that aren't given here. A pair of members is compared in the methods that have both. The methods disagree on it if two put it in opposite orders, each by more than any stated margin, and it's otherwise too close to tell if one is within that margin. Signs are counted likewise. A percentage is null where the mean size is within the margin. Agreement between methods doesn't show that they're right.", "quantities": [{"quantity": "the barrier from the lowest earlier minimum on the surface to the saddle, in eV", "methods_and_checks": ["Plane-wave PAW DFT on slabs in VASP 6.6.1, with no zero-point terms. A learned potential proposed the structures, r²SCAN+rVV10 converged them, and any other method is a single point on those. This sort of step missed our check against measurements. Against 4 measured apparent activation energies, of silanes with silica's OH and of water with Al–CH₃, with zero-point terms added, r²SCAN+rVV10 was off by 0.27 eV on average (31% of their mean size), and too low in 2. On the same structures the error was 0.26 eV (30%) in HSE06-D3(BJ), 0.28 eV (33%) in rev-vdW-DF2, 0.48 eV (56%) in RPBE. Of 5 differences over 0.3 eV between those cases, r²SCAN+rVV10 had the right sign in 3, and was off by 0.45 eV (55%) on average. One reference was measured in supercritical CO₂, and one is our slope through two measured rates. No barrier of a metal precursor, or on a nitride, was checked. As a rough test of energies, one molecule's ligand exchanges in r²SCAN+rVV10 released this share of a whole cycle's measured heat, which includes the film's condensation: 72% for Al₂O₃. These checks, and any counts of repeated searches, are from calculations in our DFT code, another code. On our DFT code's structures for 81 cases, VASP's barriers and energies differed from that code's by a mean 0.016 eV in r²SCAN+rVV10 (1.4% of their mean size), by 0.009 eV or less in HSE06-D3(BJ) and RPBE (under 1%), and by 0.031 eV in rev-vdW-DF2 (3%). In the 38 quickest of 64 cases that were repeated whole, r²SCAN+rVV10's values differed by a median 0.013 eV (1%). But three of those searches ended with another path or site, and had values up to fourfold, or 1.5 eV, apart. RPBE has no dispersion term, so can put a state that dispersion binds, as it does a large adsorbed molecule, far too high. The methods' agreement is therefore also counted without it."], "members": [{"member": "Ga", "note": "Its own record lists a doubt. Its saddle is very loose, or another motion's.", "r²SCAN+rVV10": 2.05, "HSE06-D3(BJ)": 2.07, "rev-vdW-DF2": 1.95, "RPBE": 1.97}, {"member": "In", "r²SCAN+rVV10": 1.52, "HSE06-D3(BJ)": 1.49, "rev-vdW-DF2": 1.36, "RPBE": 1.47}], "agreement": {"margin": 0.03, "all methods but RPBE": {"on_each_member's_sign": {"agree": 2, "disagree": 0}, "on_each_pair's_order": {"agree": 1, "disagree": 0}}, "all methods": {"on_each_member's_sign": {"agree": 2, "disagree": 0}, "on_each_pair's_order": {"agree": 1, "disagree": 0}}, "HSE06-D3(BJ) against r²SCAN+rVV10": {"on_each_member's_sign": {"agree": 2, "disagree": 0}, "on_each_pair's_order": {"agree": 1, "disagree": 0}, "mean_difference": -0.005, "mean_absolute_difference_as_percent_of_the_mean_size": 1.4, "mean_absolute_difference_in_changes_between_members_as_percent_of_their_mean_size": 9.4}, "rev-vdW-DF2 against r²SCAN+rVV10": {"on_each_member's_sign": {"agree": 2, "disagree": 0}, "on_each_pair's_order": {"agree": 1, "disagree": 0}, "mean_difference": -0.13, "mean_absolute_difference_as_percent_of_the_mean_size": 7.3, "mean_absolute_difference_in_changes_between_members_as_percent_of_their_mean_size": 11.3}, "RPBE against r²SCAN+rVV10": {"on_each_member's_sign": {"agree": 2, "disagree": 0}, "on_each_pair's_order": {"agree": 1, "disagree": 0}, "mean_difference": -0.065, "mean_absolute_difference_as_percent_of_the_mean_size": 3.6, "mean_absolute_difference_in_changes_between_members_as_percent_of_their_mean_size": 5.7}}}, {"quantity": "the largest rise on the whole way from the reactants to the products, any desorption included, in eV", "methods_and_checks": ["Plane-wave PAW DFT on slabs in VASP 6.6.1, with no zero-point terms. A learned potential proposed the structures, r²SCAN+rVV10 converged them, and any other method is a single point on those. This sort of step missed our check against measurements. Against 4 measured apparent activation energies, of silanes with silica's OH and of water with Al–CH₃, with zero-point terms added, r²SCAN+rVV10 was off by 0.27 eV on average (31% of their mean size), and too low in 2. On the same structures the error was 0.26 eV (30%) in HSE06-D3(BJ), 0.28 eV (33%) in rev-vdW-DF2, 0.48 eV (56%) in RPBE. Of 5 differences over 0.3 eV between those cases, r²SCAN+rVV10 had the right sign in 3, and was off by 0.45 eV (55%) on average. One reference was measured in supercritical CO₂, and one is our slope through two measured rates. No barrier of a metal precursor, or on a nitride, was checked. As a rough test of energies, one molecule's ligand exchanges in r²SCAN+rVV10 released this share of a whole cycle's measured heat, which includes the film's condensation: 72% for Al₂O₃. These checks, and any counts of repeated searches, are from calculations in our DFT code, another code. On our DFT code's structures for 81 cases, VASP's barriers and energies differed from that code's by a mean 0.016 eV in r²SCAN+rVV10 (1.4% of their mean size), by 0.009 eV or less in HSE06-D3(BJ) and RPBE (under 1%), and by 0.031 eV in rev-vdW-DF2 (3%). In the 38 quickest of 64 cases that were repeated whole, r²SCAN+rVV10's values differed by a median 0.013 eV (1%). But three of those searches ended with another path or site, and had values up to fourfold, or 1.5 eV, apart. RPBE has no dispersion term, so can put a state that dispersion binds, as it does a large adsorbed molecule, far too high. The methods' agreement is therefore also counted without it."], "members": [{"member": "Ga", "note": "Its own record lists a doubt. Its saddle is very loose, or another motion's.", "r²SCAN+rVV10": 2.05, "HSE06-D3(BJ)": 2.07, "rev-vdW-DF2": 1.95, "RPBE": 1.97}, {"member": "In", "r²SCAN+rVV10": 2.03, "HSE06-D3(BJ)": 1.99, "rev-vdW-DF2": 1.82, "RPBE": 1.62}], "agreement": {"margin": 0.03, "all methods but RPBE": {"on_each_member's_sign": {"agree": 2, "disagree": 0}, "on_each_pair's_order": {"agree": 0, "disagree": 0, "too_close_to_tell": 1}}, "all methods": {"on_each_member's_sign": {"agree": 2, "disagree": 0}, "on_each_pair's_order": {"agree": 0, "disagree": 0, "too_close_to_tell": 1}}, "HSE06-D3(BJ) against r²SCAN+rVV10": {"on_each_member's_sign": {"agree": 2, "disagree": 0}, "on_each_pair's_order": {"agree": 0, "disagree": 0, "too_close_to_tell": 1}, "mean_difference": -0.01, "mean_absolute_difference_as_percent_of_the_mean_size": 1.5, "mean_absolute_difference_in_changes_between_members_as_percent_of_their_mean_size": null}, "rev-vdW-DF2 against r²SCAN+rVV10": {"on_each_member's_sign": {"agree": 2, "disagree": 0}, "on_each_pair's_order": {"agree": 0, "disagree": 0, "too_close_to_tell": 1}, "mean_difference": -0.155, "mean_absolute_difference_as_percent_of_the_mean_size": 7.6, "mean_absolute_difference_in_changes_between_members_as_percent_of_their_mean_size": null}, "RPBE against r²SCAN+rVV10": {"on_each_member's_sign": {"agree": 2, "disagree": 0}, "on_each_pair's_order": {"agree": 0, "disagree": 0, "too_close_to_tell": 1}, "mean_difference": -0.245, "mean_absolute_difference_as_percent_of_the_mean_size": 12.0, "mean_absolute_difference_in_changes_between_members_as_percent_of_their_mean_size": null}}}, {"quantity": "the saddle's energy from the gas, in eV", "methods_and_checks": ["Plane-wave PAW DFT on slabs in VASP 6.6.1, with no zero-point terms. A learned potential proposed the structures, r²SCAN+rVV10 converged them, and any other method is a single point on those. This sort of step missed our check against measurements. Against 4 measured apparent activation energies, of silanes with silica's OH and of water with Al–CH₃, with zero-point terms added, r²SCAN+rVV10 was off by 0.27 eV on average (31% of their mean size), and too low in 2. On the same structures the error was 0.26 eV (30%) in HSE06-D3(BJ), 0.28 eV (33%) in rev-vdW-DF2, 0.48 eV (56%) in RPBE. Of 5 differences over 0.3 eV between those cases, r²SCAN+rVV10 had the right sign in 3, and was off by 0.45 eV (55%) on average. One reference was measured in supercritical CO₂, and one is our slope through two measured rates. No barrier of a metal precursor, or on a nitride, was checked. As a rough test of energies, one molecule's ligand exchanges in r²SCAN+rVV10 released this share of a whole cycle's measured heat, which includes the film's condensation: 72% for Al₂O₃. These checks, and any counts of repeated searches, are from calculations in our DFT code, another code. On our DFT code's structures for 81 cases, VASP's barriers and energies differed from that code's by a mean 0.016 eV in r²SCAN+rVV10 (1.4% of their mean size), by 0.009 eV or less in HSE06-D3(BJ) and RPBE (under 1%), and by 0.031 eV in rev-vdW-DF2 (3%). In the 38 quickest of 64 cases that were repeated whole, r²SCAN+rVV10's values differed by a median 0.013 eV (1%). But three of those searches ended with another path or site, and had values up to fourfold, or 1.5 eV, apart. RPBE has no dispersion term, so can put a state that dispersion binds, as it does a large adsorbed molecule, far too high. The methods' agreement is therefore also counted without it."], "members": [{"member": "Ga", "note": "Its own record lists a doubt. Its saddle is very loose, or another motion's.", "r²SCAN+rVV10": 0.8, "HSE06-D3(BJ)": 0.78, "rev-vdW-DF2": 0.77, "RPBE": 0.95}, {"member": "In", "r²SCAN+rVV10": 0.4, "HSE06-D3(BJ)": 0.43, "rev-vdW-DF2": 0.34, "RPBE": 0.76}], "agreement": {"margin": 0.03, "all methods but RPBE": {"on_each_member's_sign": {"agree": 2, "disagree": 0}, "on_each_pair's_order": {"agree": 1, "disagree": 0}}, "all methods": {"on_each_member's_sign": {"agree": 2, "disagree": 0}, "on_each_pair's_order": {"agree": 1, "disagree": 0}}, "HSE06-D3(BJ) against r²SCAN+rVV10": {"on_each_member's_sign": {"agree": 2, "disagree": 0}, "on_each_pair's_order": {"agree": 1, "disagree": 0}, "mean_difference": 0.005, "mean_absolute_difference_as_percent_of_the_mean_size": 4.2, "mean_absolute_difference_in_changes_between_members_as_percent_of_their_mean_size": 12.5}, "rev-vdW-DF2 against r²SCAN+rVV10": {"on_each_member's_sign": {"agree": 2, "disagree": 0}, "on_each_pair's_order": {"agree": 1, "disagree": 0}, "mean_difference": -0.045, "mean_absolute_difference_as_percent_of_the_mean_size": 7.5, "mean_absolute_difference_in_changes_between_members_as_percent_of_their_mean_size": 7.5}, "RPBE against r²SCAN+rVV10": {"on_each_member's_sign": {"agree": 2, "disagree": 0}, "on_each_pair's_order": {"agree": 1, "disagree": 0}, "mean_difference": 0.255, "mean_absolute_difference_as_percent_of_the_mean_size": 42.5, "mean_absolute_difference_in_changes_between_members_as_percent_of_their_mean_size": 52.5}}}, {"quantity": "the adsorption energy, in eV", "methods_and_checks": ["Plane-wave PAW DFT on slabs in VASP 6.6.1, with no zero-point terms. A learned potential proposed the structures, r²SCAN+rVV10 converged them, and any other method is a single point on those. This sort of step missed our check against measurements. Against 4 measured apparent activation energies, of silanes with silica's OH and of water with Al–CH₃, with zero-point terms added, r²SCAN+rVV10 was off by 0.27 eV on average (31% of their mean size), and too low in 2. On the same structures the error was 0.26 eV (30%) in HSE06-D3(BJ), 0.28 eV (33%) in rev-vdW-DF2, 0.48 eV (56%) in RPBE. Of 5 differences over 0.3 eV between those cases, r²SCAN+rVV10 had the right sign in 3, and was off by 0.45 eV (55%) on average. One reference was measured in supercritical CO₂, and one is our slope through two measured rates. No barrier of a metal precursor, or on a nitride, was checked. As a rough test of energies, one molecule's ligand exchanges in r²SCAN+rVV10 released this share of a whole cycle's measured heat, which includes the film's condensation: 72% for Al₂O₃. These checks, and any counts of repeated searches, are from calculations in our DFT code, another code. On our DFT code's structures for 81 cases, VASP's barriers and energies differed from that code's by a mean 0.016 eV in r²SCAN+rVV10 (1.4% of their mean size), by 0.009 eV or less in HSE06-D3(BJ) and RPBE (under 1%), and by 0.031 eV in rev-vdW-DF2 (3%). In the 38 quickest of 64 cases that were repeated whole, r²SCAN+rVV10's values differed by a median 0.013 eV (1%). But three of those searches ended with another path or site, and had values up to fourfold, or 1.5 eV, apart. RPBE has no dispersion term, so can put a state that dispersion binds, as it does a large adsorbed molecule, far too high. The methods' agreement is therefore also counted without it."], "members": [{"member": "Ga", "note": "Its own record lists a doubt. In its adsorbed state a bond of the surface's own has already changed.", "r²SCAN+rVV10": -1.25, "HSE06-D3(BJ)": -1.3, "rev-vdW-DF2": -1.18, "RPBE": -1.03}, {"member": "In", "r²SCAN+rVV10": -1.12, "HSE06-D3(BJ)": -1.06, "rev-vdW-DF2": -1.01, "RPBE": -0.71}], "agreement": {"margin": 0.03, "all methods but RPBE": {"on_each_member's_sign": {"agree": 2, "disagree": 0}, "on_each_pair's_order": {"agree": 1, "disagree": 0}}, "all methods": {"on_each_member's_sign": {"agree": 2, "disagree": 0}, "on_each_pair's_order": {"agree": 1, "disagree": 0}}, "HSE06-D3(BJ) against r²SCAN+rVV10": {"on_each_member's_sign": {"agree": 2, "disagree": 0}, "on_each_pair's_order": {"agree": 1, "disagree": 0}, "mean_difference": 0.005, "mean_absolute_difference_as_percent_of_the_mean_size": 4.6, "mean_absolute_difference_in_changes_between_members_as_percent_of_their_mean_size": 84.6}, "rev-vdW-DF2 against r²SCAN+rVV10": {"on_each_member's_sign": {"agree": 2, "disagree": 0}, "on_each_pair's_order": {"agree": 1, "disagree": 0}, "mean_difference": 0.09, "mean_absolute_difference_as_percent_of_the_mean_size": 7.6, "mean_absolute_difference_in_changes_between_members_as_percent_of_their_mean_size": 30.8}, "RPBE against r²SCAN+rVV10": {"on_each_member's_sign": {"agree": 2, "disagree": 0}, "on_each_pair's_order": {"agree": 1, "disagree": 0}, "mean_difference": 0.315, "mean_absolute_difference_as_percent_of_the_mean_size": 26.6, "mean_absolute_difference_in_changes_between_members_as_percent_of_their_mean_size": 146.2}}}, {"quantity": "the reaction energy, in eV", "methods_and_checks": ["Plane-wave PAW DFT on slabs in VASP 6.6.1, with no zero-point terms. A learned potential proposed the structures, r²SCAN+rVV10 converged them, and any other method is a single point on those. This sort of step missed our check against measurements. Against 4 measured apparent activation energies, of silanes with silica's OH and of water with Al–CH₃, with zero-point terms added, r²SCAN+rVV10 was off by 0.27 eV on average (31% of their mean size), and too low in 2. On the same structures the error was 0.26 eV (30%) in HSE06-D3(BJ), 0.28 eV (33%) in rev-vdW-DF2, 0.48 eV (56%) in RPBE. Of 5 differences over 0.3 eV between those cases, r²SCAN+rVV10 had the right sign in 3, and was off by 0.45 eV (55%) on average. One reference was measured in supercritical CO₂, and one is our slope through two measured rates. No barrier of a metal precursor, or on a nitride, was checked. As a rough test of energies, one molecule's ligand exchanges in r²SCAN+rVV10 released this share of a whole cycle's measured heat, which includes the film's condensation: 72% for Al₂O₃. These checks, and any counts of repeated searches, are from calculations in our DFT code, another code. On our DFT code's structures for 81 cases, VASP's barriers and energies differed from that code's by a mean 0.016 eV in r²SCAN+rVV10 (1.4% of their mean size), by 0.009 eV or less in HSE06-D3(BJ) and RPBE (under 1%), and by 0.031 eV in rev-vdW-DF2 (3%). In the 38 quickest of 64 cases that were repeated whole, r²SCAN+rVV10's values differed by a median 0.013 eV (1%). But three of those searches ended with another path or site, and had values up to fourfold, or 1.5 eV, apart. RPBE has no dispersion term, so can put a state that dispersion binds, as it does a large adsorbed molecule, far too high. The methods' agreement is therefore also counted without it."], "members": [{"member": "Ga", "note": "Its own record lists a doubt.", "r²SCAN+rVV10": 0.69, "HSE06-D3(BJ)": 0.71, "rev-vdW-DF2": 0.62, "RPBE": 0.69}, {"member": "In", "r²SCAN+rVV10": 0.9, "HSE06-D3(BJ)": 0.93, "rev-vdW-DF2": 0.81, "RPBE": 0.91}], "agreement": {"margin": 0.03, "all methods but RPBE": {"on_each_member's_sign": {"agree": 2, "disagree": 0}, "on_each_pair's_order": {"agree": 1, "disagree": 0}}, "all methods": {"on_each_member's_sign": {"agree": 2, "disagree": 0}, "on_each_pair's_order": {"agree": 1, "disagree": 0}}, "HSE06-D3(BJ) against r²SCAN+rVV10": {"on_each_member's_sign": {"agree": 2, "disagree": 0}, "on_each_pair's_order": {"agree": 1, "disagree": 0}, "mean_difference": 0.025, "mean_absolute_difference_as_percent_of_the_mean_size": 3.1, "mean_absolute_difference_in_changes_between_members_as_percent_of_their_mean_size": 4.8}, "rev-vdW-DF2 against r²SCAN+rVV10": {"on_each_member's_sign": {"agree": 2, "disagree": 0}, "on_each_pair's_order": {"agree": 1, "disagree": 0}, "mean_difference": -0.08, "mean_absolute_difference_as_percent_of_the_mean_size": 10.1, "mean_absolute_difference_in_changes_between_members_as_percent_of_their_mean_size": 9.5}, "RPBE against r²SCAN+rVV10": {"on_each_member's_sign": {"agree": 2, "disagree": 0}, "on_each_pair's_order": {"agree": 1, "disagree": 0}, "mean_difference": 0.005, "mean_absolute_difference_as_percent_of_the_mean_size": 0.6, "mean_absolute_difference_in_changes_between_members_as_percent_of_their_mean_size": 4.8}}}]}